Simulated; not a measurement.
{"formula": "LiInW2O8", "space_group": "C2/c", "property": "electric field gradients and quadrupole couplings", "method": {"name": "r²SCAN", "program": "dft", "known_error": "In our tests on 74 crystals, 83 quadrupole couplings of various elements lay typically 10% from the measured ones, and within 25% four times in five, though small ones can be far off."}, "notes": ["The gradients are for atoms at rest. Vzz is the tensor's principal value of largest size. A coupling is the size of eQVzz/h, for the isotope's tabulated quadrupole moment Q (Stone, IAEA, INDC(NDS)-0833, 2021). A site's number counts its element's sites in the structure's order.", "Spin–orbit coupling is left out, which can move the gradients at and beside In and W. In our tests it moved some heavy elements' by next to nothing, and Bi's in Bi₂Se₃ by over half.", "We haven't compared a gradient at W with measurement, so the known error doesn't cover it.", "The remaining notes are on the crystal's structure and ground state.", "In a wide-gap oxide of Ti, V, Nb, Ta, Mo or W, the gap in r²SCAN is typically 0 to 15% below the measured edge of absorption, by our tests."], "caution": "Some of these results are doubtful; see the notes after them.", "values": {"sites": {"Li": {"Vzz_1e21_V_per_m2": 0.061, "asymmetry": 0.71, "isotope": "7Li", "quadrupole_coupling_size_MHz": 0.059, "highest_NQR_line_MHz": 0.032}, "In": {"Vzz_1e21_V_per_m2": 3.59, "asymmetry": 0.56, "Vzz_axis": "along b", "isotope": "115In", "quadrupole_coupling_size_MHz": 67.0, "highest_NQR_line_MHz": 10.9}, "W": {"Vzz_1e21_V_per_m2": 19.4, "asymmetry": 0.65}, "O1": {"Vzz_1e21_V_per_m2": 3.04, "asymmetry": 0.32, "isotope": "17O", "quadrupole_coupling_size_MHz": 1.88, "highest_NQR_line_MHz": 0.554}, "O2": {"Vzz_1e21_V_per_m2": 2.95, "asymmetry": 0.24, "isotope": "17O", "quadrupole_coupling_size_MHz": 1.83, "highest_NQR_line_MHz": 0.542}, "O3": {"Vzz_1e21_V_per_m2": -5.31, "asymmetry": 0.94, "isotope": "17O", "quadrupole_coupling_size_MHz": 3.28, "highest_NQR_line_MHz": 0.878}, "O4": {"Vzz_1e21_V_per_m2": -2.6, "asymmetry": 0.77, "isotope": "17O", "quadrupole_coupling_size_MHz": 1.61, "highest_NQR_line_MHz": 0.442}}}, "structure": {"cell": {"a": 9.594, "b": 11.665, "c": 4.947, "beta": 90.96}, "sites": [["Li", "4e", 0, 0.1476, 0.25], ["In", "4e", 0, 0.6636, 0.25], ["W", "8f", 0.2421, 0.0899, 0.7474], ["O", "8f", 0.1288, 0.3175, 0.1038], ["O", "8f", 0.121, 0.1882, 0.5994], ["O", "8f", 0.1444, 0.4473, 0.5624], ["O", "8f", 0.1438, 0.0493, 0.0548]], "relaxed_in": "r²SCAN", "starting_structure": "a measured one from the Crystallography Open Database"}, "ground_state": {"method": "r²SCAN", "program": "dft", "energy_above_hull_meV_per_atom": 0, "magnetic_order": "none"}, "notes_on_the_results": {"notes": ["By Löwdin's projections, In's p orbital along the axis of Vzz holds 0.39 electrons, and the two across it 0.39 each on average. These counts move charge from anions to cations, so they compare only between sites with like neighbours, and to about 0.03 electron. In our tests an imbalance of under 0.2 electron followed the gradient poorly.", "Where the asymmetry is near 1, Vzz's sign and axis say little."]}, "run_times": {"this_property": ["r²SCAN single point with electric field gradients (24 atoms, 144 k-points): 9 s on 16 vCPUs (AMD EPYC).", "r²SCAN single point (24 atoms, 144 k-points): 14 s on 16 vCPUs (AMD EPYC).", "Together these used 6.1 vCPU-minutes."]}}